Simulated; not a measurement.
{"formula": "V6GaAs", "space_group": "Pm-3", "property": "magnetic moments under pressure", "method": {"name": "r²SCAN, from cells of slightly less and more volume with the shape and atoms relaxed, at 0 K", "program": "dft", "known_error": "In our tests of r²SCAN on three strongly magnetic metals, the net moment's fall with pressure was within 12% of the measured one in two of them, but three times too small in YFe₂, and in 29 crystals whose d ln m/d ln V was 1 or more, another meta-GGA found no magnetic order in half, and typically differed by a factor of two in the rest."}, "caution": "The crystal's structure or ground state is in some doubt; see the notes after the results.", "structure": {"cell": {"a": 4.732}, "sites": [["V", "6f", 0.2533, 0, 0.5], ["Ga", "1a", 0, 0, 0], ["As", "1b", 0.5, 0.5, 0.5]], "relaxed_in": "r²SCAN", "starting_structure": "a calculated one, made by putting other elements into a structure from the Materials Project or the Crystallography Open Database and relaxing it with the learned potential PET-OMat"}, "values": {"log_moment_slope_with_log_volume": -0.07, "hydrostatic_bulk_modulus_GPa": 193}, "ground_state": {"method": "r²SCAN", "program": "dft", "energy_above_hull_meV_per_atom": 26, "magnetic_order": "ferromagnetic", "kind_of_order_is_decided_in_this_method": false}, "notes_on_the_results": {"notes": ["With 2% less and more volume (steps of 0.02 in ln V), and the shape and atoms relaxed, in the same magnetic order, the pressure changes by +4.02 and −3.70 GPa, which is a bulk modulus of 193 GPa.", "The integral of the spin density's size, which is 0.14 μB per atom, changes by −0.06% when squeezed and by −0.32% when stretched, so d ln m/d ln V is −0.07. The net moment changes by +0.001 and −0.005 μB per formula unit.", "The remaining notes are on the crystal's structure and ground state.", "The magnetic order is undecided, since the lowest states are too close to rank with confidence. DFT often gives a metal weak moments that the real one lacks, so this one's may not be real."]}, "run_times": {"this_property": ["r²SCAN relaxation in a fixed cell, 3 runs (8 atoms, 864 k-points, spin-polarised): from 8 s (1 step) to 12 s (3 steps) on 16 vCPUs (AMD EPYC), summing to 29 s."]}}